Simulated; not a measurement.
{"formula": "HoTaO4", "space_group": "C2/c", "property": "point defect", "of": {"defect": "O vacancy", "site": ["O", "8f", 0.2442, 0.4687, 0.2133]}, "method": {"name": "HSE06 supercell at one k-point, with the atoms held where r²SCAN left them after a search in PBEsol, and corrected for its size, with a higher spin's energy counted from its closed shell's by a second code", "program": "VASP 6.6.1, with our DFT code for the band gap and the permittivities, our DFT code for the energy of a higher spin against its closed shell, and pydefect 0.10.1 for the correction", "known_error": "Seven anion vacancies' levels were 0.5 eV from measured ones on average. None of those checks against measurement had a state whose energy was counted from its closed shell's by a second code, as one is here."}, "notes": ["Charges from +2 to −2 were calculated, in a supercell of 60 atoms whose images lie 9.8 Å apart. There, at one mean-value k-point, away from Γ, VASP relaxed eleven defect structures with PBEsol, and then, with r²SCAN, the best at each charge that the defect held. A relaxation stops, often at its first step in the second functional, once it is predicted to gain under 4 meV more in the first or 8 meV in the second, and that gain is counted. One that runs out of steps may have up to 50 meV left. The size correction (after Kumagai and Oba) uses a static permittivity of 13 to 29 by axis. Of two sites it is on the one that is lowest at a charge of +2, by 0.11 eV in PBEsol. Its other charges were started only there, and on another site its levels may differ.", "The remaining notes are on the crystal's structure and ground state.", "Ho is calculated as trivalent, with its 4f electrons held in the core, so their moment and levels are left out. Its PAW file is pslibrary's, regenerated with an added f projector that was set by agreement with VASP.", "The gap in r²SCAN is usually too narrow, but the 4f levels that are left out, above all Pr's and Tb's, can really lie inside a wide gap, and make the real one narrower still.", "The ground state's values with spin–orbit coupling are our DFT code's without it, plus the changes that VASP finds in r²SCAN, since our DFT code can't add it with our PAW files that hold 4f electrons in the core."], "caution": "Some of these results are doubtful; see the notes after them.", "values": {"host_band_gap_eV": 5.72, "stable_charges": [2, 1, 0, -1, -2], "transition_levels": [{"charges": "+2/+1", "above_valence_band_eV": 3.56, "below_conduction_band_eV": 2.15}, {"charges": "+1/0", "above_valence_band_eV": 3.86, "below_conduction_band_eV": 1.86}, {"charges": "0/-1", "above_valence_band_eV": 5.18, "below_conduction_band_eV": 0.54}, {"charges": "-1/-2", "above_valence_band_eV": 5.59, "below_conduction_band_eV": 0.13}]}, "structure": {"cell": {"a": 6.963, "b": 10.901, "c": 5.048, "beta": 130.83}, "sites": [["Ho", "4e", 0, 0.1312, 0.25], ["Ta", "4e", 0, 0.6026, 0.25], ["O", "8f", 0.1587, 0.2894, 0.6604], ["O", "8f", 0.2442, 0.4687, 0.2133]], "relaxed_in": "r²SCAN", "starting_structure": "a calculated one from the Materials Project"}, "ground_state": {"method": "r²SCAN", "program": "our DFT code", "energy_above_hull_meV_per_atom": 0, "magnetic_order_without_4f_moments": "none"}, "notes_on_the_results": {"notes": ["VASP then ran HSE06 on five of the defect's structures and on the perfect cell, with the atoms held. Those are the states that were stable in r²SCAN or might become so, and the hybrid hasn't tested any other charge. The valence-band top is the perfect cell's highest level, moved by r²SCAN's step from its k-point to the true top, and the gap of 5.7 eV is HSE06's by our DFT code. These values leave out spin–orbit coupling, which narrows the ground state's gap by 0.04 eV. The 4f electrons of Ho are held in the core, so any band edge, level or trapping that they would bring is left out.", "As the Fermi level rises through the gap, the defect's charge goes from +2 to +1, then 0, then −1, then −2. (+2/+1) lies 3.56 eV above the valence-band top and 2.15 eV below the conduction-band bottom. (+1/0) lies 3.86 eV above the valence-band top and 1.86 eV below the conduction-band bottom. (0/−1) lies 5.18 eV above the valence-band top and 0.54 eV below the conduction-band bottom. (−1/−2) lies 5.59 eV above the valence-band top and 0.13 eV below the conduction-band bottom.", "At a charge of +2, its 2 nearest Ta (at first 1.94 to 2.34 Å away) move by 0.1 to 0.6 Å outwards, and its nearest Ho (at first 2.32 Å away) moves about 0.2 Å outwards. At a charge of +1, with one unpaired electron and 61% of the atoms' spin on one Ta, its 2 nearest Ta (at first 1.94 to 2.34 Å away) move about 0.1 Å outwards, and its nearest Ho (at first 2.32 Å away) moves about 0.1 Å outwards. At a charge of 0, its 2 nearest Ta (at first 1.94 to 2.34 Å away) move by under 0.05 Å on average, and its nearest Ho (at first 2.32 Å away) moves by under 0.05 Å on average. At a charge of −1, with one unpaired electron and 67% of the atoms' spin on one Ta, its 2 nearest Ta (at first 1.94 to 2.34 Å away) move about 0.1 Å inwards, and its nearest Ho (at first 2.32 Å away) moves about 0.05 Å inwards. At a charge of −2, with two unpaired electrons and 67% of the atoms' spin on two Ta, its 2 nearest Ta (at first 1.94 to 2.34 Å away) move about 0.15 Å inwards, and its nearest Ho (at first 2.32 Å away) moves about 0.05 Å inwards.", "Where a closed shell's last filled and first empty orbitals lay close in energy and were at least partly localised, our DFT code relaxed it in r²SCAN both without spin and as a triplet. For the charge of −2, where they lay 0.52 eV apart, the triplet was then relaxed in VASP too, and there it lies 0.06 eV lower than the closed shell, and so takes its place. So the spin at −2 is unsure in r²SCAN. Our DFT code then ran HSE06 on both spins, each held at its own structure in r²SCAN. The higher spin's energy is VASP's for the closed shell plus our DFT code's difference, and its atoms' spins are our DFT code's, by Hirshfeld's partition. In HSE06 the triplet at −2 is 0.14 eV lower than the closed shell, and takes its place. That is too near for HSE06 to settle the spin. No state with opposed spins and no net moment was sought.", "That near the conduction-band bottom, and at so high a charge, (−1/−2) may not lie in the gap at all, given the error of the correction for the cell's size.", "Each charge's spin was chosen at a k-point that splits degenerate levels, and in PBEsol unless another came close there or a triplet was run as above, so a higher one may be the true one.", "In the study in r²SCAN, the last electron at a charge of −1 and −2 is bound hardly more deeply, if at all, than one that traps itself in the perfect crystal, which gains 0.63 eV with its self-interaction avoided. So it may belong or pass to the host, and those charges may not be stable. In such a compound of Ta, HSE06's gap may be too wide as well as too narrow, and the levels' depths err with it.", "Another form of this crystal is 3 meV per atom lower, so this one may be unstable to a distortion that this supercell can't hold."]}, "run_times": {"this_property": ["Our DFT code, r²SCAN single point (12 atoms, 75 k-points): 6 s on 4 vCPUs (AMD EPYC 9R45).", "Our DFT code, HSE06 single point with band energies (12 atoms, 45 k-points, bands at 4 k-points): 52 s on 16 vCPUs (Intel Xeon).", "Our DFT code, r²SCAN single point with band energies (12 atoms, 147 k-points, bands at 4 k-points): 11 s on 4 vCPUs (Intel Xeon 6975P-C).", "Our DFT code, r²SCAN DFPT Γ-point phonons, permittivity and Born charges with their ground state (12 atoms, 75 k-points, 144-point k-mesh for the field's response in a reduced basis, 672-point k-mesh for the sum of the electric susceptibility): 11 min on 4 vCPUs (Intel Xeon 6975P-C).", "pydefect, finite-size charge corrections, 20 runs: 2 to 4 s each on 4 vCPUs, summing to 46 s.", "Our DFT code, r²SCAN relaxation of a supercell's atoms, to compare its spins, 2 runs (59 atoms, 1 k-point): 2.1 min (3 steps) and 6.5 min (spin-polarised, 5 steps) on 4 vCPUs (Intel Xeon).", "Our DFT code, HSE06 single point of a supercell, to compare its spins, 2 runs (59 atoms, 1 k-point): 2.6 min and 5.7 min (spin-polarised) on 4 vCPUs (Intel Xeon).", "Its runs, timed or not, include those on the perfect crystal, and the semilocal search for the defect's structures."]}}